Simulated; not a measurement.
{"formula": "Ca2Pt4InSb3", "space_group": "P-4m2", "property": "electric field gradients and quadrupole couplings", "method": {"name": "r²SCAN", "program": "dft", "known_error": "In our tests on 74 crystals, 83 quadrupole couplings of various elements lay typically 10% from the measured ones, and within 25% four times in five, though small ones can be far off."}, "notes": ["Spin–orbit coupling is left out, which can move the gradients at and beside Pt, In and Sb. In our tests it moved some heavy elements' by next to nothing, and Bi's in Bi₂Se₃ by over half."], "caution": "Some of these results are doubtful; see the notes after them.", "structure": {"cell": {"a": 4.531, "c": 10.866}, "sites": [["Ca", "2g", 0, 0.5, 0.2356], ["Pt", "1a", 0, 0, 0], ["Pt", "1b", 0.5, 0.5, 0], ["Pt", "2g", 0, 0.5, 0.633], ["In", "1c", 0.5, 0.5, 0.5], ["Sb", "1d", 0, 0, 0.5], ["Sb", "2g", 0, 0.5, 0.8702]], "relaxed_in": "r²SCAN", "starting_structure": "a calculated one from the Alexandria database"}, "values": {"sites": null}, "ground_state": {"method": "r²SCAN", "program": "dft", "energy_above_hull_meV_per_atom": 85, "magnetic_order": "none"}, "notes_on_the_results": {"notes": ["The gradients are for atoms at rest. Vzz is the tensor's principal value of largest size, in 10²¹ V/m², and η its asymmetry. A site's number counts its element's sites in the structure's order. None is given as a value, since a gradient at Pt didn't settle.", "The gradient at Pt1 didn't settle, since its Vzz of about −0.06 changes by 0.47 on a coarser mesh of k-points.", "The gradient at Pt2 didn't settle, since its Vzz of about +0.36 changes by 0.49 on a coarser mesh of k-points.", "At Pt3, Vzz = +11.2 at right angles to c and η = 0.58.", "By Löwdin's projections, Pt3's d orbitals hold 9.13 electrons, and dxy + dx²−y² − (dxz + dyz)/2 − dz² is +0.01, with z along the axis of Vzz. These counts move charge from anions to cations, so they compare only between sites with like neighbours, and to about 0.03 electron. A positive imbalance makes Vzz more positive, but uneven p orbitals, which aren't counted, often outweigh it.", "Vzz at other sites: Ca −0.50, In −7.30, Sb1 −6.99, Sb2 −1.39.", "At another element's site that isn't called unsure, a coarser mesh of k-points may change the gradient by up to a quarter, or by 0.04 × 10²¹ V/m² where it is small."]}, "run_times": {"this_property": ["r²SCAN single point with electric field gradients (10 atoms, 1,690 k-points, 800 eV cutoff): 85 s on 16 vCPUs (AMD EPYC).", "r²SCAN single point with electric field gradients (10 atoms, 784 k-points, 800 eV cutoff): 2.3 min on 4 vCPUs (AMD EPYC).", "r²SCAN single point (10 atoms, 384 k-points): 85 s on 4 vCPUs (Intel Xeon).", "Together these used 38 vCPU-minutes."]}}